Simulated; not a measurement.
{"formula": "K2VF5·H2O", "space_group": "C2/c", "property": "refractive index and optical absorption", "method": {"name": "r²SCAN+U by independent particles, moved to HSE06's gap, without excitons, local fields, phonons or spin–orbit coupling", "program": "dft", "known_error": "We have no test on magnets, and in our tests on 54 other crystals with direct gaps over 1.2 eV, it missed the refractive index measured below the gap by 3% on average."}, "notes": ["In a magnet one shift for all transitions is crude, and those within an ion's own shell, which colour many such crystals, are missing.", "The onsets share the error of HSE06's gap. In our tests on seven magnetic oxides of Ti or V, HSE06's gap was 0.9 to 2.2 eV wider than the measured one.", "Coordinates of k are in the reciprocal axes of the conventional cell.", "The remaining notes are on the crystal's structure and ground state.", "In our tests on five chlorides and bromides, the gap in r²SCAN with a U was up to 1.5 eV too narrow. We have tested no fluoride, whose gap may be several eV too narrow.", "r²SCAN+U can choose the wrong magnetic order, or give one to a crystal that really has none."], "caution": "Some of these results are doubtful; see the notes after them.", "values": {"refractive_index_at_long_wavelengths": 1.44, "electronic_permittivity": 2.07, "refractive_index_at_589_nm": 1.45, "refractive_index_at_589_nm_by_polarisation": {"along b": 1.42, "at 42° from a": 1.44, "at 34° from c": 1.47}, "birefringence_at_long_wavelengths": 0.045, "birefringence_at_589_nm": 0.047, "abbe_number": 79, "onset_of_direct_absorption_at_1_per_μm_eV": 6.95, "onset_above_band_gap_eV": 3.37, "onset_of_direct_absorption_at_10_per_μm_eV": 7.47, "direct_absorption_at_589_nm_per_μm": 0, "efficiency_of_an_ideal_solar_cell_0.5_μm_thick_by_direct_absorption_percent": 0.1}, "structure": {"cell": {"a": 9.617, "b": 7.991, "c": 7.845, "beta": 98.14}, "sites": [["K", "8f", 0.1994, 0.0047, 0.0367], ["V", "4e", 0, 0.2977, 0.25], ["O", "4e", 0, 0.5587, 0.25], ["H", "8f", 0.0297, 0.3729, 0.6574], ["F", "4e", 0, 0.0501, 0.25], ["F", "8f", 0.0807, 0.2958, 0.4893], ["F", "8f", 0.1846, 0.3036, 0.1865]], "relaxed_in": "r²SCAN+U (U = 1 eV on V)", "starting_structure": "a measured one from the Crystallography Open Database"}, "ground_state": {"method": "r²SCAN+U", "program": "dft", "energy_above_hull_meV_per_atom": 0, "magnetic_order": "ferromagnetic", "kind_of_order_is_decided_in_this_method": false}, "notes_on_the_results": {"notes": ["Every transition is moved up by 1.75 eV, which makes the least direct gap 3.58 eV, as in HSE06. That is also its band gap.", "The transition across r²SCAN+U's least direct gap, at the zone-boundary point k = (1, 0, 0), is forbidden or nearly so: its Kane energy 2|p|²/m is under 0.01 eV. No transition at that point up to 3.0 eV higher has a mean Kane energy of 1 eV.", "Direct absorption that is under 1 per μm, but can still matter in a thick piece, begins at the least direct gap of 3.58 eV.", "Some polarisation reaches 1 per μm at 3.79 eV, but from 3.83 to 6.92 eV none does, and only at 9.12 eV do they all. The first polarisation lies at 6° from c and the last along b, 90° apart. In between, the strongest absorption falls back to 0.00 per μm, at 4.02 eV.", "Up to 11 eV, the mean ε₂, smoothed, has peaks of 0.69 at 7.6 eV, 0.64 at 9.0 eV and 2.5 at 10.4 eV.", "A weaker band lies below the main absorption, and the onset at 1 per μm may be either's.", "The remaining notes are on the crystal's structure and ground state.", "The magnetic order is undecided, since the lowest states are too close to rank with confidence."]}, "run_times": {"this_property": ["HSE06 single point with band energies (22 atoms, 30 k-points, bands at 4 k-points, spin-polarised): 50 s on 16 vCPUs (AMD EPYC).", "r²SCAN+U single point with independent-particle optics, 2 runs (22 atoms, 144 k-points, spin-polarised): 34 s (1 k-point for the optics, 42 empty bands) and 11 min (75 empty bands) on 16 vCPUs (AMD EPYC).", "Together these used 3.3 vCPU-hours."]}}